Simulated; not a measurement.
{"formula": "BaHg2ZnF8", "space_group": "P2/m", "property": "refractive index and optical absorption", "method": {"name": "r²SCAN by independent particles, moved to HSE06's gap, without excitons, local fields, phonons or spin–orbit coupling", "program": "dft", "known_error": "In our tests on 54 crystals with direct gaps over 1.2 eV, it missed the refractive index measured below the gap by 3% on average, while Abbe numbers were about a quarter too high, and absorption near the edge was often only half the measured."}, "notes": ["If p, d or f levels of Hg form a band edge, spin–orbit coupling mixes them, which can brighten a weak or forbidden transition, though not one that parity forbids, and can shrink the spread between polarisations.", "The onsets share the error of HSE06's gap. In our tests on 31 oxides and halides of Zn, Cd, Ga, In, Ge, Sn or Sb, HSE06's gap was nearly always narrower than the measured one, by 0.55 eV on average.", "The remaining notes are on the crystal's structure and ground state.", "The gap of a halide in r²SCAN is typically 25 to 35% too narrow, by our tests."], "caution": "Some of these results are doubtful; see the notes after them.", "values": {"refractive_index_at_long_wavelengths": 1.63, "electronic_permittivity": 2.66, "refractive_index_at_589_nm": 1.65, "refractive_index_at_589_nm_by_polarisation": {"at 36° from a": 1.62, "along b": 1.67, "at 36° from c": 1.67}, "birefringence_at_long_wavelengths": 0.053, "birefringence_at_589_nm": 0.058, "abbe_number": 41, "onset_of_direct_absorption_at_1_per_μm_eV": 4.68, "onset_above_band_gap_eV": 1.04, "onset_of_direct_absorption_at_10_per_μm_eV": 5.43, "direct_absorption_at_589_nm_per_μm": 0, "efficiency_of_an_ideal_solar_cell_0.5_μm_thick_by_direct_absorption_percent": 0.0}, "structure": {"cell": {"a": 4.572, "b": 7.529, "c": 5.379, "beta": 89.92}, "sites": [["Ba", "1a", 0, 0, 0], ["Hg", "2l", 0.5, 0.2701, 0.5], ["Zn", "1b", 0, 0.5, 0], ["F", "2m", 0.4775, 0, 0.7393], ["F", "2n", 0.3493, 0.5, 0.7671], ["F", "4o", 0.127, 0.2957, 0.2323]], "relaxed_in": "r²SCAN", "starting_structure": "a calculated one from the Alexandria database"}, "ground_state": {"method": "r²SCAN", "program": "dft", "energy_above_hull_meV_per_atom": 78, "magnetic_order": "none"}, "notes_on_the_results": {"notes": ["Every transition is moved up by 1.49 eV, which makes the least direct gap 3.84 eV, as in HSE06. The band gap in HSE06 is 3.65 eV, and without phonons nothing is absorbed between the two.", "The transition across r²SCAN's least direct gap, at Γ, is forbidden or nearly so: its Kane energy 2|p|²/m is under 0.01 eV. The first transition at that point whose mean Kane energy is 1 eV or more lies 1.44 eV higher.", "Direct absorption that is under 1 per μm, but can still matter in a thick piece, begins at the least direct gap of 3.84 eV.", "Some polarisation reaches 1 per μm at 4.52 eV, and at 4.83 eV all of them do, a spread of 0.31 eV. The first polarisation lies at 26° from a and the last at 7° from c, 70° apart.", "Up to 11 eV, the mean ε₂, smoothed by 0.1 eV, has a peak of 1.5 at 6.5 eV.", "Spin–orbit coupling, which is left out, narrows the least direct gap by 0.09 eV, and may move the onsets by as much."]}, "run_times": {"this_property": ["HSE06 single point with band energies (12 atoms, 60 k-points, bands at 6 k-points): 22 s on 16 vCPUs (Intel Xeon).", "r²SCAN single point with independent-particle optics (12 atoms, 90 k-points, 45-point k-mesh for the optics, 103 bands, k·p interpolation between the k-points): 78 s on 4 vCPUs (Intel Xeon).", "r²SCAN single point with independent-particle optics (12 atoms, 90 k-points, 1 k-point for the optics, 24 empty bands): 30 s on 4 vCPUs (Intel Xeon).", "Together these used 13 vCPU-minutes."]}}